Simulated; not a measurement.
{"formula": "MoS2", "space_group": "R3m", "property": "point defect", "of": {"defect": "F on S's site", "site": ["S", "3a", 0, 0, 0.417]}, "method": {"name": "DD-RSH-CAM supercell at one k-point, with the atoms relaxed from where r²SCAN+rVV10 left them after a search in PBEsol, and corrected for its size, with r²SCAN+rVV10's changes of energy in a larger supercell of 96 atoms", "program": "VASP 6.6.1, with our DFT code for the band gap and the permittivities, and pydefect 0.10.1 for the correction", "known_error": "Seventeen donors' levels were 0.19 eV from measured ones on average, but the six deeper than 0.1 eV were 0.4 off and the worst 1.7; those tests had no larger supercell and no relaxation in the hybrid."}, "notes": ["Only the nearest neighbours are listed, so longer bonds may be left out. An element's sites are numbered in the order in which the structure lists them."], "caution": "The crystal's structure or ground state is in some doubt; see the notes after the results.", "structure": {"cell": {"a": 3.175, "c": 18.582}, "sites": [["Mo", "3a", 0, 0, 0], ["S", "3a", 0, 0, 0.2497], ["S", "3a", 0, 0, 0.417]], "relaxed_in": "r²SCAN+rVV10", "starting_structure": "a measured one from the Crystallography Open Database"}, "values": {"host_band_gap_eV": 1.34, "stable_charges": [1, 0], "transition_levels": [{"charges": "+1/0", "above_valence_band_eV": 0.52, "below_conduction_band_eV": 0.82}], "capture_of_a_carrier": {"charge_before": 1, "captures": "electron", "zero_phonon_line_eV": 0.82, "relaxation_energy_eV": 0.3, "mean_phonon_energy_meV": 16, "huang_rhys_factor": 18.8, "classical_barrier_to_nonradiative_capture_eV": 0.23, "emission_peak_if_radiative_eV": 0.52, "emission_width_at_300_K_eV": 0.3}}, "ground_state": {"method": "r²SCAN+rVV10", "program": "our DFT code", "energy_above_hull_meV_per_atom": 0, "magnetic_order": "none"}, "notes_on_the_results": {"notes": ["Charges from +1 to −1 were calculated, in a supercell of 48 atoms whose images lie 9.6 Å apart. There, at one mean-value k-point, away from Γ, VASP relaxed 18 defect structures with PBEsol, and then, with r²SCAN+rVV10, the best at each charge that the defect held. A relaxation stops, often at its first step in the second functional, once it is predicted to gain under 4 meV more in the first or 8 meV in the second, and that gain is counted. One that runs out of steps may have up to 50 meV left. The size correction (after Kumagai and Oba) uses a static permittivity of 5.9 to 15.0 by axis. Each of two sites of S had its own search through the charges. The numbers here are for the site S2, on which the defect costs least in r²SCAN+rVV10, to within 0.05 eV, at a charge of 0.", "VASP then relaxed the perfect cell and four of the defect's structures in DD-RSH-CAM, on the same lattice but without dispersion forces. The perfect cell's atoms moved by up to 0.02 Å, which gained 0.20 eV, and the defect's structures were given the same moves beforehand. The valence-band top is the perfect cell's highest level, moved by r²SCAN's step from its k-point to the true top. The gap of 1.34 eV is DD-RSH-CAM's by our DFT code on r²SCAN's structure, less the 0.11 eV by which relaxing narrowed it at the cell's k-point. DD-RSH-CAM's share of exact exchange falls from 100% at short range to 8% at long range, which is the inverse of the crystal's electronic permittivity, and is half way between at 0.3 Å. Where a band edge is made of d levels whose shell isn't full, DD-RSH-CAM's gap can be far too wide: by 1 to 3 eV in the monoxides from MnO to NiO (Liu et al., 2020, J. Phys.: Condens. Matter 32, 015502). In our tests it is 0.7 eV too wide in TiO₂, whose shell is empty, and in LiCoO₂, whose cobalt has no moment, it is 6.5 eV where HSE06 gives 4.2.", "With r²SCAN+rVV10, VASP also relaxed the states that are stable or nearly so in a larger supercell, of 96 atoms whose images lie 12.7 Å apart, and corrected them likewise. That changed their energies by +0.10 eV at +1, +0.05 eV at 0 and +0.14 eV at −1. DD-RSH-CAM wasn't run in that cell, and its energies at those charges are given the same changes.", "As the Fermi level rises through the gap, the defect's charge goes from +1 to 0. (+1/0) lies 0.52 eV above the valence-band top and 0.82 eV below the conduction-band bottom. No negative state was found to be stable in the gap (though the crossing (0/−1) lies only 0.02 eV inside the conduction band).", "Counting from the valence-band top, the study from r²SCAN+rVV10's energies, in HSE06's gap of 1.4 eV, has (+1/0) at 0.69 eV; (0/−1) at 1.34 eV. That puts (+1/0) 0.73 eV and (0/−1) 0.08 eV below HSE06's conduction-band bottom.", "At a charge of +1, it has 3 Mo at 2.20 Å, where S had 3 Mo at 2.39 Å, and lies 0.3 Å off the site. At a charge of 0, with one unpaired electron and 68% of the atoms' spin on one Mo, it has 2 Mo at 2.14 Å, where S had 3 Mo at 2.39 Å, and lies 0.4 Å off the site.", "The defect's own relaxation in DD-RSH-CAM gained 0.00 eV at +1, 0.01 eV at 0 and 0.03 eV at −1.", "At a charge of +1 the defect can capture an electron from the conduction-band bottom, which frees 0.82 eV. The atoms then move, by 2.4 amu^½ Å in mass-weighted distance, and give 0.30 eV to phonons, so the emission peaks at 0.52 eV. By the forces that set off that motion, the phonons' mean energy is 16 meV, and so the Huang–Rhys factor is 19. That makes the band 0.16 eV wide at half its height in the cold, and 0.30 eV at 300 K. The two states' parabolas cross 0.23 eV up, which is the classical barrier to capture without light. Any error in DD-RSH-CAM's gap passes into these energies. Stiff modes rule the phonons' mean energy, so the Huang–Rhys factor is a lower bound. This hybrid's light wasn't checked against measurement.", "The levels on the other site are only for information, and are from r²SCAN+rVV10's energies in the first supercell, counted from HSE06's valence-band top. On S1 it costs as much in mid-gap, and has (+1/0) at 0.73 eV; (0/−1) at 1.25 eV.", "The remaining notes are on the crystal's structure and ground state.", "At its size, the gap in r²SCAN+rVV10 is typically 20 to 40% too narrow, by our tests, and can be under half the real one."]}, "run_times": {"this_property": ["Our DFT code, r²SCAN DFPT permittivity and Born charges with their ground state (3 atoms, 338 k-points, further k-points of its own for the field's response): 11 s on 4 vCPUs (AMD EPYC).", "Our DFT code, RPA@r²SCAN dielectric matrix at one q-point with its ground state (3 atoms, 16 k-points, 485 empty bands, 150 eV screening cutoff): 4 s on 4 vCPUs (AMD EPYC).", "Our DFT code, DD-RSH-CAM single point (3 atoms, 432 k-points): 14 s on 16 vCPUs (AMD EPYC).", "Our DFT code, DD-RSH-CAM's screened stand-in single point with band energies (3 atoms, 432 k-points, bands at 3 k-points): 30 s on 16 vCPUs (AMD EPYC).", "Our DFT code, r²SCAN single point, 2 runs (3 atoms): 2 s (196 k-points) and 3 s (722 k-points) on 4 vCPUs (AMD EPYC).", "Our DFT code, r²SCAN single point with band energies, 3 runs (3 atoms): from 6 s (196 k-points, bands at 38 k-points) to 9 s (196 k-points, bands at 151 k-points) on 4 vCPUs (AMD EPYC), summing to 23 s.", "Our DFT code, HSE06 single point with band energies (3 atoms, 432 k-points, bands at 2 k-points): 18 s on 16 vCPUs (AMD EPYC).", "Our DFT code, r²SCAN DFPT Γ-point phonons, permittivity and Born charges with their ground state (3 atoms, 338 k-points, further k-points of its own for the field's response): 28 s on 4 vCPUs (AMD EPYC).", "pydefect, finite-size charge corrections, 28 runs: 2 to 5 s each on 4 vCPUs, summing to 69 s.", "Its runs, timed or not, include those on the perfect crystal, and the semilocal search for the defect's structures."]}}